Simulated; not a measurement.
{"formula": "NaCaAs", "space_group": "F-43m", "property": "relaxed structure and formation energy", "method": {"name": "r²SCAN+rVV10", "program": "dft"}, "notes": ["A learned potential took the relaxation's first steps, and DFT finished it. No distortion of lower symmetry was looked for, except any that an order of spins or orbitals brings, so the crystal may be unstable against one.", "The hull is built from a list of measured and predicted phases of these elements, in the same method. Most of those were relaxed by a learned potential and then loosely by DFT, which in a few left the potential's cell as it was.", "The formation energy is relative to bcc Na, fcc Ca and grey As.", "The relaxed crystal is itself among the listed phases, one from the Materials Project.", "The gap in r²SCAN+rVV10 is typically 20 to 30% too narrow, by our tests."], "structure": {"cell": {"a": 6.892}, "sites": [["Na", "4a", 0, 0, 0], ["Ca", "4b", 0.5, 0.5, 0.5], ["As", "4c", 0.25, 0.25, 0.25]], "relaxed_in": "r²SCAN+rVV10", "before_relaxation": {"source": "a calculated one from the Materials Project", "space_group": "F-43m", "cell": {"a": 6.922}, "sites": [["Na", "4a", 0, 0, 0], ["Ca", "4b", 0.5, 0.5, 0.5], ["As", "4c", 0.25, 0.25, 0.25]]}}, "values": {"formation_energy_eV_per_atom": -1.04, "energy_above_hull_meV_per_atom": 8, "cohesive_energy_eV_per_atom": 3.18, "band_gap_eV": 2.09, "gap_is_direct": false, "least_direct_gap_eV": 2.24, "density_g_per_cm3": 2.8, "volume_Å3_per_atom": 27.28, "magnetic_order": "none", "dimensions_of_bonding": 3, "is_polar": false, "nearest_neighbours_Å": {"Ca–As": 2.98, "Na–As": 2.98}, "neighbours": {"Na": "4 As at 2.98 Å [NaAs₄ tetrahedron]", "Ca": "4 As at 2.98 Å [CaAs₄ tetrahedron]", "As": "4 Na at 2.98 Å and 4 Ca at 2.98 Å [AsNa₄Ca₄ cube]"}, "shortest_distances_of_other_pairs_Å": {"Na–Ca": 3.45}, "lowest_mixture_of_other_formulas": [{"formula": "Ca3As2", "space_group": "Pnma", "share_of_atoms": 0.556, "formation_energy_eV_per_atom": -1.382, "structure_is_from": "our own calculations"}, {"formula": "Na3As", "space_group": "P6_3/mmc", "share_of_atoms": 0.444, "formation_energy_eV_per_atom": -0.544, "structure_is_from": "the Materials Project"}], "energy_above_that_mixture_meV_per_atom": -31}, "notes_on_the_results": {"notes": ["Through its 4 As, Na shares edges with 6 Ca, and corners with 12 Na (Na–As–Na 109°) and 4 Ca. Through its 4 As, Ca shares edges with 6 Na, and corners with 4 Na and 12 Ca (Ca–As–Ca 109°).", "The crystal lies 8 meV per atom above another structure of this formula, one from our own calculations in space group Pnma. That structure has a formation energy of −1.048 eV per atom and 27.8 Å³ per atom, and is listed with 12 atoms in its primitive cell. On its own mesh of k-points, that structure's gap is 2.0 eV in r²SCAN+rVV10.", "No moments survive from a start with parallel spins.", "The band gap is indirect, from a point near k = (0.39, 0.39, 0) to X. The least direct gap lies at Γ. Here k is in the reciprocal axes of the conventional cell."], "on_the_method": {"known_error": "On compounds with a large volume per atom in our tests, it missed measured formation enthalpies by 0.06 eV per atom and volumes by 1.7% on average. Its competing phases and elements may have used any of our builds. Put on one zero, their energies agreed within 0.13 meV per atom in nine of ten, but about one magnetic run in fifty ended in another state."}}, "run_times": {"relaxation_and_ground_state": ["r²SCAN+rVV10 single point, 2 runs (3 atoms): 5 s (8×8×8 k-mesh) and 7 s (5×5×5 k-mesh, spin-polarised) on 4 vCPUs (Intel Xeon 6975P-C).", "r²SCAN+rVV10 relaxation (3 atoms, 5×5×5 k-mesh, 4 steps): 6 s on 4 vCPUs (Intel Xeon Platinum 8488C).", "r²SCAN+rVV10 single point with band energies, 3 runs (3 atoms, 5×5×5 k-mesh): from 4 s (bands at 48 k-points) to 5 s (bands at 6 k-points) on 4 vCPUs (Intel Xeon 6975P-C), summing to 14 s.", "Together these used 2.1 vCPU-minutes."]}}